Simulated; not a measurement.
{"formula": "CsCuIBr6", "space_group": "P1", "property": "band gap", "method": {"name": "HSE06, without phonons or spin–orbit coupling, but for the values that name the coupling", "program": "dft", "known_error": "In our tests on 44 magnetic insulators of 3d metals, HSE06 missed the measured gap, mostly an edge of absorption, by 0.7 eV on average, and was usually too wide."}, "notes": ["Whether the gap is direct is judged in the zone of the magnetic cell, which is twice as large as the crystal's primitive cell and folds its bands.", "That is with the moments along c, and is only an estimate, since a magnet's band edges may be other states in the two methods.", "The remaining notes are on the crystal's structure and ground state.", "r²SCAN+rVV10 can choose the wrong magnetic order, or give one to a crystal that really has none."], "structure": {"cell": {"a": 6.02, "b": 6.665, "c": 8.553, "alpha": 93.71, "beta": 84.17, "gamma": 69.19}, "sites": [["Cs", "1a", 0, 0, 0], ["Cu", "1a", 0.5094, 0.6808, 0.2894], ["I", "1a", 0.3465, 0.3999, 0.6205], ["Br", "1a", 0.1525, 0.7868, 0.496], ["Br", "1a", 0.4563, 1.0275, 0.2306], ["Br", "1a", 0.5051, 0.5192, 0.035], ["Br", "1a", 0.5448, 0.0243, 0.7273], ["Br", "1a", 0.7677, 0.3794, 0.3985], ["Br", "1a", 0.9453, 0.4892, 0.8107]], "relaxed_in": "r²SCAN+rVV10", "starting_structure": "a calculated one from the Alexandria database"}, "values": {"band_gap_eV": 2.02, "gap_type": "indirect", "least_direct_gap_eV": 2.07, "band_gap_with_spin_orbit_eV": 1.97, "sizes_of_the_largest_moments_within_atomic_spheres_μB": {"Cu": 0.57}}, "ground_state": {"method": "r²SCAN+rVV10", "program": "dft", "energy_above_hull_meV_per_atom": 62, "band_gap_eV": 0.81, "band_gap_with_spin_orbit_eV": 0.77, "magnetic_order": "antiferromagnetic"}, "notes_on_the_results": {"notes": ["The gap with spin–orbit coupling is HSE06's, less the 0.05 eV that the coupling takes from the gap in r²SCAN+rVV10 on this structure."]}, "run_times": {"this_property": ["HSE06 single point with band energies (18 atoms, 12 k-points, bands at 9 k-points, spin-polarised): 2.2 min on 32 vCPUs (AMD EPYC)."]}}